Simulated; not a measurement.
{"formula": "LiSr3Be3(BO3)3F4", "space_group": "R3m", "property": "spin–orbit splittings at the band edges", "method": {"name": "r²SCAN with spin–orbit coupling", "program": "dft", "known_error": "In our tests on 11 semiconductors with no atom heavier than tellurium, r²SCAN's split-off energies were typically 5% under the measured ones (in Carrier and Wei, arXiv:cond-mat/0403409), while its gaps are usually too narrow, and its spin splittings have had only one test against measurement (Sakano et al., arXiv:1205.3005)."}, "notes": ["The bands, and so the gap, were made self-consistent with spin–orbit coupling, with no atom moved.", "Coordinates of k are in the reciprocal axes of the conventional cell.", "The remaining notes are on the crystal's structure and ground state.", "The gap in r²SCAN is typically 20 to 30% too narrow, by our tests."], "values": {"r²SCAN_gap_without_the_coupling_eV": 5.61, "r²SCAN_gap_with_the_coupling_eV": 5.61, "valence_top_at": "zone-boundary point k = (0, 1, 0.5)", "conduction_bottom_at": "Γ", "valence_spin_splitting_meV": 0, "valence_spin_splitting_coefficient_α_eV_Å": "under 0.05", "conduction_spin_splitting_meV": 0, "conduction_spin_splitting_coefficient_α_eV_Å": "under 0.05"}, "structure": {"cell": {"a": 10.45, "c": 8.321}, "sites": [["Li", "3a", 0, 0, -0.0008], ["Sr", "9b", 0.1329, 0.8671, 0.7229], ["Be", "9b", 0.2427, 0.7573, 0.0248], ["B", "9b", 0.1569, 0.8431, 0.2509], ["O", "9b", 0.2315, 0.7685, 0.2139], ["O", "18c", 0.0066, 0.2449, 0.2705], ["F", "3a", 0, 0, 0.3261], ["F", "9b", 0.2449, 0.7551, 0.562]], "relaxed_in": "r²SCAN", "starting_structure": "a calculated one from the Materials Cloud three-dimensional crystals database, as copied in the data set Massive Atomic Diversity"}, "ground_state": {"method": "r²SCAN", "program": "dft", "energy_above_hull_meV_per_atom": 50, "magnetic_order": "none"}, "notes_on_the_results": {"notes": ["Without the coupling, neither edge is a threefold level that lies clear of the other bands, so no split-off energy is given.", "Spins at the valence edge: the band's two branches lie within 1 meV of each other. Near the zone-boundary point k = (0, 1, 0.5) they have no splitting that is linear in k, or one with a coefficient under 0.05 eV Å. The fit gives about 0.007, which is too small to be resolved here.", "Spins at the conduction edge: the band's two branches lie within 1 meV of each other. Near Γ they have no splitting that is linear in k, or one with a coefficient under 0.05 eV Å."]}, "run_times": {"this_property": ["r²SCAN+SOC single point with band energies (23 atoms, 54 k-points, with a search for the band edges over many further k-points): 47 s on 16 vCPUs (AMD EPYC)."]}}